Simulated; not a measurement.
{"formula": "YFe", "space_group": "P6_3/mmc", "property": "electric field gradients and quadrupole couplings", "method": {"name": "r²SCAN+rVV10", "program": "dft", "known_error": "In our tests on 74 crystals, none a known magnet or with a U, 83 quadrupole couplings lay typically 10% from the measured ones, but small ones can be far off, and in four salts with nearly degenerate d orbitals Fe's Mössbauer splittings were mostly 1.6 to 3 times too large."}, "notes": ["The gradients are for atoms at rest. Vzz is the tensor's principal value of largest size. A site's number counts its element's sites in the structure's order.", "The gradients are those of the magnetic state, whose order, uneven filling of the orbitals or slight distortion can give a site a gradient or an asymmetry that the structure's symmetry forbids. Where it makes a site's atoms differ, the largest is given.", "The remaining notes are on the crystal's structure and ground state.", "r²SCAN puts the magnetic metals Cr, Fe and Co too low in energy beside many of their compounds, so one that has been made can seem unstable, most of all where that element is among its competing phases.", "r²SCAN+rVV10 can give a metal moments that are too large, or that the real one lacks, and can choose the wrong order."], "caution": "Some of these results are doubtful; see the notes after them.", "structure": {"cell": {"a": 3.85, "c": 14.294}, "sites": [["Y", "4f", "1/3", "2/3", 0.6142], ["Fe", "2b", 0, 0, 0.25], ["Fe", "2c", "1/3", "2/3", 0.25]], "relaxed_in": "r²SCAN+rVV10", "starting_structure": "a calculated one from the Alexandria database"}, "values": {"sites": {"Y": {"Vzz_1e21_V_per_m2": -0.35, "asymmetry": 0.0}, "Fe1": {"Vzz_1e21_V_per_m2": 0.8, "asymmetry": 0.0, "Vzz_axis": "along c"}, "Fe2": {"Vzz_1e21_V_per_m2": 0.88, "asymmetry": 0.0, "Vzz_axis": "along c"}}}, "ground_state": {"method": "r²SCAN+rVV10", "program": "dft", "energy_above_hull_meV_per_atom": 161, "magnetic_order": "antiferromagnetic"}, "notes_on_the_results": {"notes": ["By Löwdin's projections, Fe1's d orbitals hold 6.92 electrons, and dxy + dx²−y² − (dxz + dyz)/2 − dz² is 0.00, with z along the axis of Vzz; Fe2's d orbitals hold 6.93 electrons, and dxy + dx²−y² − (dxz + dyz)/2 − dz² is +0.02, with z along the axis of Vzz. These counts move charge from anions to cations, so they compare only between sites with like neighbours, and to about 0.03 electron. A positive imbalance makes Vzz more positive, but uneven p orbitals, which aren't counted, often outweigh it.", "At Y, a coarser mesh of k-points may change the gradient by up to a quarter, or by 0.04 × 10²¹ V/m² where it is small.", "The remaining notes are on the crystal's structure and ground state.", "Another structure of this formula, one built by analogy in space group Pnma, lies 26 meV per atom below the crystal."]}, "run_times": {"this_property": ["r²SCAN+rVV10 single point with electric field gradients, 2 runs (8 atoms, spin-polarised): 59 s (1,445 k-points) and 2.2 min (2,646 k-points) on 16 vCPUs (AMD EPYC).", "r²SCAN+rVV10 single point (8 atoms, 676 k-points, spin-polarised): 39 s on 16 vCPUs (AMD EPYC).", "Together these used 61 vCPU-minutes."]}}